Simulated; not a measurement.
{"formula": "Mg2GeO4", "space_group": "Pnma", "property": "point defect", "of": {"defect": "F on O's site", "site": ["O", "8d", 0.1647, 0.521, 0.2661]}, "method": {"name": "HSE06 supercell at one k-point, with the atoms held where r²SCAN left them after a search in PBEsol, and corrected for its size", "program": "VASP 6.6.1, with our DFT code for the band gap and the permittivities, and pydefect 0.10.1 for the correction", "known_error": "Twenty donors' levels were 0.13 eV from measured ones on average, but the eight deeper than 0.1 eV were 0.3 off and the worst 1.2."}, "notes": ["Charges from +1 to −1 were calculated, in a supercell of 112 atoms whose images lie 11.5 Å apart. There, at one mean-value k-point, away from Γ, VASP relaxed twelve defect structures with PBEsol, and then, with r²SCAN, the best at each charge that the defect held. A relaxation stops, often at its first step in the second functional, once it is predicted to gain under 4 meV more in the first or 8 meV in the second, and that gain is counted. One that runs out of steps may have up to 50 meV left. The size correction (after Kumagai and Oba) uses a static permittivity of 7.4 to 7.7 by axis. Of three sites it is on the one that is lowest at a charge of +1, by 0.06 and 0.69 eV in PBEsol. Its other charges were started only there, and on another site its levels may differ.", "Only the nearest neighbours are listed, so longer bonds may be left out.", "The remaining notes are on the crystal's structure and ground state.", "A real form can lie above another if it is made at high pressure or temperature. DFT can also misrank two forms, as r²SCAN puts rutile above anatase, and hcp Co above bcc.", "The gap in r²SCAN is typically 20 to 30% too narrow, by our tests."], "caution": "Some of these results are doubtful; see the notes after them.", "structure": {"cell": {"a": 10.292, "b": 6.023, "c": 4.913}, "sites": [["Mg", "4a", 0, 0, 0], ["Mg", "4c", 0.2243, 0.25, 0.4928], ["Ge", "4c", 0.4053, 0.25, 0.9356], ["O", "4c", 0.06, 0.25, 0.7292], ["O", "4c", 0.4082, 0.25, 0.2883], ["O", "8d", 0.1647, 0.521, 0.2661]], "relaxed_in": "r²SCAN", "starting_structure": "a calculated one from the Materials Project"}, "values": {"host_band_gap_eV": 5.47, "stable_charges": [1, -1], "further_charges_may_be_stable": true, "transition_levels": [{"charges": "+1/-1", "above_valence_band_eV": 4.25, "below_conduction_band_eV": 1.22}]}, "ground_state": {"method": "r²SCAN", "program": "our DFT code", "energy_above_hull_meV_per_atom": 18, "magnetic_order": "none"}, "notes_on_the_results": {"notes": ["VASP then ran HSE06 on three of the defect's structures and on the perfect cell, with the atoms held. Those are the states that were stable in r²SCAN or might become so, and the hybrid hasn't tested any other charge. The valence-band top is the perfect cell's highest level, moved by r²SCAN's step from its k-point to the true top, and the gap of 5.5 eV is HSE06's by our DFT code.", "As the Fermi level rises through the gap, the defect's charge goes from +1 to −1. (+1/−1) lies 4.25 eV above the valence-band top and 1.22 eV below the conduction-band bottom. It takes more than one electron at once, but there the charge 0 lies 0.10 eV higher, so near that a negative U isn't shown.", "Counting from the valence-band top, the study from r²SCAN's energies, in the same gap, has (+1/−1) at 4.22 eV.", "At a charge of +1, it has 1 Ge at 1.90 Å and 3 Mg at 2.20 to 2.45 Å, where O had 1 Ge at 1.76 Å and 3 Mg at 2.07 to 2.24 Å. At a charge of −1, it has 2 Mg at 1.98 to 2.02 Å, where O had 1 Ge at 1.76 Å and 3 Mg at 2.07 to 2.24 Å (of which 1 Mg is now 2.74 Å away and 1 Ge is now 2.71 Å away), and lies 1.1 Å off the site.", "HSE06 often makes so wide a gap too narrow, by a few tenths of an eV or, in the widest, by over 2 eV, so levels may lie further from one edge or both than is given, and one just inside the true gap may be missed.", "The remaining notes are on the crystal's structure and ground state.", "The crystal lies 18 meV per atom above another structure of this formula, a measured one (COD 9010486) in space group Fd-3m."]}, "run_times": {"this_property": ["Our DFT code, r²SCAN single point (28 atoms, 36 k-points): 12 s on 4 vCPUs (AMD EPYC).", "Our DFT code, HSE06 single point (28 atoms, 16 k-points): 42 s on 16 vCPUs (AMD EPYC).", "Our DFT code, r²SCAN single point with band energies (28 atoms, 64 k-points, bands at 4 k-points): 22 s on 4 vCPUs (AMD EPYC).", "Our DFT code, r²SCAN DFPT Γ-point phonons, permittivity and Born charges with their ground state (28 atoms, 36 k-points, further k-points of its own for the field's response): 74 s on 16 vCPUs (AMD EPYC).", "pydefect, finite-size charge corrections, 13 runs: 2 to 3 s each on 4 vCPUs, summing to 30 s.", "Its runs, timed or not, include those on the perfect crystal, and the semilocal search for the defect's structures."]}}